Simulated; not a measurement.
{"formula": "Ba2CaSb2", "space_group": "Ibam", "property": "orbital make-up of the electronic states", "method": {"name": "r²SCAN+rVV10, with Löwdin's projections of the states", "program": "our DFT code", "known_error": "In our tests on 61 crystals, our DFT code and VASP agreed within 0.05 eV on a centre and 1 point on a share nine times in ten, but another choice of orbitals often changes a share by 10 to 60% of itself, and typically moves a centre by 0.1 eV, or by 0.3 for an early metal's d and 0.7 for a metal's p."}, "notes": ["Our DFT code projects the states on free atoms' orbitals, made orthogonal by Löwdin's method, and our own script averages over energy, so counts and shares are approximate.", "A shell's centre is the mean energy of the middle 80% of its filled states, over all its element's atoms, and its marks are the means around their 10% and 90% points. Its count includes its share of the bonds, so a formally empty shell has one too.", "Energies are from the valence-band top, and states are counted down to −17 eV. A shell may have gaps between its marks, so its centre is a mean and needn't be a level. Weight in a distant band can pull a mark far out, and the centre too.", "The shares of the highest filled and the lowest empty state are means over any states that are degenerate with them. Those within 0.3 eV can differ, since a flatter band nearby can outweigh that state.", "The rest of the states lies in shells that aren't named, such as most elements' outer s, or in no orbital, as between the atoms. Most metals' empty p shells aren't projected on, so their neighbours' counts and shares take in part of that weight.", "The empty d shells of Ba and Ca are projected on for the shares, and not for the counts.", "The d shells of Ba and Ca are wide enough to take in part of the neighbours' states, so their weight in the filled states can be too high.", "These states are calculated without spin–orbit coupling, which would split Ba 5p and Sb 5p.", "The remaining notes are on the crystal's structure and ground state.", "Without spin–orbit coupling, a narrow gap in r²SCAN+rVV10 of a compound of Sb, Te, Hg or Tl can be too wide as well as too narrow."], "structure": {"cell": {"a": 8.296, "b": 13.896, "c": 7.213}, "sites": [["Ba", "8j", 0.1546, 0.3558, 0], ["Ca", "4a", 0, 0, 0.25], ["Sb", "8j", 0.2383, 0.112, 0]], "relaxed_in": "r²SCAN+rVV10", "starting_structure": "a calculated one from the Open Quantum Materials Database"}, "values": {"filled_shells": {"Ba 5p": {"electrons_per_atom": 6.0, "centre_eV": -13.74, "lower_mark_eV": -13.9, "upper_mark_eV": -13.6}, "Sb 5s": {"electrons_per_atom": 1.8, "centre_eV": -8.08, "lower_mark_eV": -8.3, "upper_mark_eV": -8.0}, "Sb 5p": {"electrons_per_atom": 5.0, "centre_eV": -1.22, "lower_mark_eV": -2.1, "upper_mark_eV": -0.6}}, "shares_within_0.3_eV_of_the_valence_band_top_percent": {"Sb 5p": 83, "Ba 5d": 10, "Ca 3d": 3, "the rest": 4}, "shares_within_0.3_eV_of_the_conduction_band_bottom_percent": {"Ba 5d": 77, "Ca 3d": 14, "Sb 5p": 3, "the rest": 5}, "shares_of_the_highest_filled_state_percent": {"Sb 5p": 94, "Ba 5d": 1, "Ca 3d": 1, "the rest": 5}, "shares_of_the_lowest_empty_state_percent": {"Ba 5d": 87, "Ca 3d": 11, "the rest": 2}}, "ground_state": {"method": "r²SCAN+rVV10", "program": "our DFT code", "energy_above_hull_meV_per_atom": 30, "magnetic_order": "none"}, "notes_on_the_results": {"notes": ["The highest energy at which Ba 5p holds most of the states is −13.58 eV, and the next band begins 5.00 eV above that.", "The remaining notes are on the crystal's structure and ground state.", "Another structure of this formula, one from Alexandria in space group P2_1/c, lies 16 meV per atom below the crystal."]}, "run_times": {"this_property": ["Our DFT code, r²SCAN+rVV10 single point with density of states, 2 runs (10 atoms, 4×4×4 k-mesh, 9×9×9 k-mesh for the density of states): 31 to 35 s each on 16 vCPUs (AMD EPYC).", "Of these, the runs added for the analysis of the shells (methods run: r²SCAN+rVV10) used 8.3 vCPU-minutes.", "Of these, the runs added for the analysis of the band edges (methods run: r²SCAN+rVV10) used 9.3 vCPU-minutes.", "A calculation may also rest on runs that weren't added for it."]}}